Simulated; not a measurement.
{"formula": "La3ZnAlS7", "space_group": "P6_3", "property": "point defect", "of": {"defect": "Tb on La's site"}, "method": {"name": "HSE06 supercell at one k-point, with the atoms held where r²SCAN left them after a search in PBEsol, and corrected for its size, with the 4f electrons of Tb held in the core, as many as Tb³⁺ has", "program": "VASP 6.6.1, with our DFT code for the band gap and the permittivities, and pydefect 0.10.1 for the correction", "known_error": "This sort of defect wasn't checked systematically, but donors' levels deeper than 0.1 eV were 0.3 eV from measured ones on average, and anion vacancies' 0.5 eV; any level at which the 4f shell of Tb gains or loses an electron is missing, and so is any charge that needs one."}, "notes": ["Charges from +2 to −2 were calculated, in a supercell of 48 atoms whose images lie 10.3 Å apart. There, at one mean-value k-point, away from Γ, VASP relaxed 18 defect structures with PBEsol, and then, with r²SCAN, the best at each charge that the defect held. A relaxation stops, often at its first step in the second functional, once it is predicted to gain under 4 meV more in the first or 8 meV in the second, and that gain is counted. One that runs out of steps may have up to 50 meV left. The size correction (after Kumagai and Oba) uses a static permittivity of 14.9 to 16.4 by axis.", "An electron that might trap itself beside it wasn't sought. Only the nearest neighbours are listed, so longer bonds may be left out.", "The remaining notes are on the crystal's structure and ground state.", "The gap in r²SCAN is typically 20 to 30% too narrow, by our tests."], "caution": "Some of these results are doubtful; see the notes after them.", "values": {"host_band_gap_eV": 3.31, "stable_charges": null, "transition_levels": [{"charges": "0/-2", "above_valence_band_eV": null, "below_conduction_band_eV": null}]}, "structure": {"cell": {"a": 10.277, "c": 6.118}, "sites": [["La", "6c", 0.1377, 0.3752, 0], ["Zn", "2a", 0, 0, 0.0635], ["Al", "2b", "1/3", "2/3", 0.4189], ["S", "2b", "1/3", "2/3", 0.7827], ["S", "6c", 0.0927, 0.2486, 0.5334], ["S", "6c", 0.1037, 0.5831, 0.2723]], "relaxed_in": "r²SCAN", "starting_structure": "a calculated one from the Materials Project"}, "ground_state": {"method": "r²SCAN", "program": "our DFT code", "energy_above_hull_meV_per_atom": 7, "magnetic_order": "none"}, "notes_on_the_results": {"notes": ["VASP then ran HSE06 on four of the defect's structures and on the perfect cell, with the atoms held. Those are the states that were stable in r²SCAN or might become so, and the hybrid hasn't tested any other charge. The valence-band top is the perfect cell's highest level, moved by r²SCAN's step from its k-point to the true top, and the gap of 3.3 eV is HSE06's by our DFT code.", "The study in r²SCAN has these doubts. At a charge of −2, but for the move of the conduction-band bottom to HSE06's, electrons are bound hardly more deeply than in the perfect crystal, if at all, and may lie on the host. So that charge isn't counted. Whether a charge more negative than 0 is stable isn't known, since that turns on an energy that this method can't give. The hybrid ran only on its structures, so a level beside a charge of −2 isn't settled here either.", "As the Fermi level rises through the gap, the defect's charge seems to go from 0 to −2. (0/−2) isn't settled, and came out 2.97 eV above the valence-band top and 0.34 eV below the conduction-band bottom. It takes more than one electron at once, but there the charge −1 lies 0.03 eV higher, so near that a negative U isn't shown. No positive state was found to be stable in the gap (though the crossing (+2/0) lies only 0.10 eV inside the valence band).", "Counting from the valence-band top, the study from r²SCAN's energies, in the same gap, has (0/−2) at 2.91 eV. Not all of that study's levels are settled.", "At a charge of 0, it has 8 S at 2.76 to 3.57 Å and 1 Zn at 3.39 Å, where La had 8 S at 2.87 to 3.46 Å and 1 Zn at 3.40 Å. At a charge of −2, it has 8 S at 2.75 to 3.18 Å and 1 Zn at 3.38 Å, where La had 8 S at 2.87 to 3.46 Å and 1 Zn at 3.40 Å.", "The 4f electrons of Tb are held in the core, so any band edge, level or trapping that they would bring is left out. Much of the conduction-band bottom lies on La, whose 4f levels r²SCAN misplaces, so the defect's levels are less sure than usual.", "HSE06 often makes so wide a gap too narrow, by a few tenths of an eV or, in the widest, by over 2 eV, so levels may lie further from one edge or both than is given, and one just inside the true gap may be missed.", "The remaining notes are on the crystal's structure and ground state.", "The crystal's relaxation moved far from the starting structure."]}, "run_times": {"this_property": ["Our DFT code, r²SCAN single point (24 atoms, 36 k-points): 20 s on 4 vCPUs (AMD EPYC).", "Our DFT code, HSE06 single point with band energies (24 atoms, 36 k-points, bands at 4 k-points): 4.5 min on 32 vCPUs (AMD EPYC).", "Our DFT code, r²SCAN single point with band energies (24 atoms, 45 k-points, bands at 4 k-points): 27 s on 4 vCPUs (AMD EPYC).", "Our DFT code, r²SCAN DFPT Γ-point phonons, permittivity and Born charges with their ground state (24 atoms, 45 k-points, further k-points of its own for the field's response): 2.3 min on 16 vCPUs (AMD EPYC).", "pydefect, finite-size charge corrections, 27 runs: 2 to 6 s each on 4 vCPUs, summing to 84 s.", "Its runs, timed or not, include those on the perfect crystal, and the semilocal search for the defect's structures."]}}